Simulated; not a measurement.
{"formula": "HgCd3S4", "space_group": "P-43m", "property": "infrared spectrum", "method": {"name": "r²SCAN+rVV10, from the harmonic vibrations at Γ and the Born charges, with the response to a field in r²SCAN", "program": "dft", "known_error": "In our tests of r²SCAN on 200 measured infrared and Raman lines of 41 crystals, half of the frequencies were within 1.6% and nine in ten within 7%, soft ones worst, but no intensity was compared with a measurement."}, "notes": ["By symmetry, the optical modes are A1 + E, seen in Raman spectra alone; 4T2, seen in both Raman and infrared spectra; and 2T1, seen in neither.", "The lines are at their harmonic, transverse frequencies. Stability away from Γ wasn't calculated. Intensities are areas, averaged over directions and for a mole of the formula as it's written. A relative one has the largest as 100, and is null where symmetry forbids the line. Only the main shares of the kinetic energy are given. A line with no motion named may still stretch bonds.", "The values leave out spin–orbit coupling.", "The remaining notes are on the crystal's structure and ground state.", "Without spin–orbit coupling, a narrow gap in r²SCAN+rVV10 of a compound of Sb, Te, Hg or Tl can be too wide as well as too narrow."], "values": {"infrared_active_lines": 4, "strongest_line_cm-1": 218, "its_intensity_km_per_mol": 2323, "total_intensity_km_per_mol": 2452, "highest_polar_longitudinal_frequency_cm-1": 289, "lines": [{"frequency_cm-1": 31, "symmetry": "T2", "relative_intensity": 0, "raman_active": true, "kinetic_energy": "Hg 50%, Cd 40%"}, {"frequency_cm-1": 50, "symmetry": "T1", "relative_intensity": null, "raman_active": false, "kinetic_energy": "Cd 88%"}, {"frequency_cm-1": 137, "symmetry": "T2", "relative_intensity": 0, "raman_active": true, "kinetic_energy": "Cd 81%, Hg 16%"}, {"frequency_cm-1": 218, "symmetry": "T2", "relative_intensity": 100, "raman_active": true, "kinetic_energy": "S 80%, Cd 18%", "motion": "stretches Cd–S and Hg–S"}, {"frequency_cm-1": 270, "symmetry": "T2", "relative_intensity": 4, "raman_active": true, "kinetic_energy": "S 88%", "motion": "stretches Cd–S"}, {"frequency_cm-1": 278, "symmetry": "T1", "relative_intensity": null, "raman_active": false, "kinetic_energy": "S 88%", "motion": "stretches Cd–S"}, {"frequency_cm-1": 284, "symmetry": "A1", "relative_intensity": null, "raman_active": true, "kinetic_energy": "S 100%", "motion": "stretches Hg–S"}, {"frequency_cm-1": 290, "symmetry": "E", "relative_intensity": null, "raman_active": true, "kinetic_energy": "S 100%", "motion": "stretches Cd–S"}]}, "structure": {"cell": {"a": 5.862}, "sites": [["Hg", "1a", 0, 0, 0], ["Cd", "3c", 0, 0.5, 0.5], ["S", "4e", 0.2518, 0.2518, 0.2518]], "relaxed_in": "r²SCAN+rVV10", "starting_structure": "a calculated one from the Alexandria database"}, "ground_state": {"method": "r²SCAN+rVV10", "program": "dft", "energy_above_hull_meV_per_atom": 15, "magnetic_order": "none"}, "notes_on_the_results": {"notes": ["The Born charges, as means over directions and each element's atoms, are 2.61 for Hg, 2.22 for Cd and −2.32 for S. A flat surface's strongest phonon polariton, at which the permittivity is −1, lies at 283 cm⁻¹."]}, "run_times": {"this_property": ["r²SCAN+rVV10 finite-difference Γ-point phonons with their ground state (8 atoms, 108 k-points): 55 s on 16 vCPUs (AMD EPYC).", "r²SCAN DFPT permittivity and Born charges with their ground state (8 atoms, 108 k-points, 384-point k-mesh for the field's response in a reduced basis): 6.7 min on 4 vCPUs (AMD EPYC).", "Together these used 41 vCPU-minutes."]}}